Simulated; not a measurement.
{"formula": "Ba2P2O7", "space_group": "Amm2", "property": "spin–orbit splittings at the band edges", "method": {"name": "r²SCAN with spin–orbit coupling", "program": "dft", "known_error": "In our tests on 11 semiconductors with no atom heavier than tellurium, r²SCAN's split-off energies were typically 5% under the measured ones (in Carrier and Wei, arXiv:cond-mat/0403409), while its gaps are usually too narrow, and its spin splittings have had only one test against measurement (Sakano et al., arXiv:1205.3005)."}, "notes": ["The bands, and so the gap, were made self-consistent with spin–orbit coupling, with no atom moved.", "The remaining notes are on the crystal's structure and ground state.", "The gap in r²SCAN is typically 20 to 30% too narrow, by our tests."], "caution": "The crystal's structure or ground state is in some doubt; see the notes after the results.", "structure": {"cell": {"a": 7.193, "b": 15.966, "c": 9.45}, "sites": [["Ba", "2a", 0, 0, 0], ["Ba", "2b", 0.5, 0, 0.317], ["Ba", "4d", 0, 0.1902, 0.4196], ["Ba", "4e", 0.5, 0.1459, 0.7466], ["P", "4c", 0.2163, 0, 0.5977], ["P", "8f", 0.2794, 0.1695, 0.1198], ["O", "2a", 0, 0, 0.5588], ["O", "4c", 0.2445, 0, 0.757], ["O", "4e", 0.5, 0.1747, 0.1598], ["O", "8f", 0.2033, 0.2509, 0.1785], ["O", "8f", 0.211, 0.0926, 0.1983], ["O", "8f", 0.2563, 0.1622, 0.961], ["O", "8f", 0.2895, 0.0792, 0.5273]], "relaxed_in": "r²SCAN", "starting_structure": "a calculated one from the Alexandria database"}, "values": {"r²SCAN_gap_without_the_coupling_eV": 5.22, "r²SCAN_gap_with_the_coupling_eV": 5.22, "valence_top_at": "Γ", "conduction_bottom_at": "Γ", "valence_spin_splitting_meV": 0, "valence_spin_splitting_coefficient_α_eV_Å": "under 0.05", "conduction_spin_splitting_meV": 0, "conduction_spin_splitting_coefficient_α_eV_Å": "under 0.05"}, "ground_state": {"method": "r²SCAN", "program": "dft", "energy_above_hull_meV_per_atom": 38, "magnetic_order": "none"}, "notes_on_the_results": {"notes": ["Without the coupling, neither edge is a threefold level that lies clear of the other bands, so no split-off energy is given.", "Spins at the valence edge: the band's two branches lie within 1 meV of each other. Near Γ they have no splitting that is linear in k, or one with a coefficient under 0.05 eV Å.", "Spins at the conduction edge: the band's two branches lie within 1 meV of each other. Near Γ they have no splitting that is linear in k, or one with a coefficient under 0.05 eV Å. The fit gives about 0.012, which is too small to be resolved here.", "The remaining notes are on the crystal's structure and ground state.", "The crystal's relaxation moved far from the starting structure.", "The crystal lies 38 meV per atom above another structure of this formula, a measured one (COD 2228584) in space group Pnma."]}, "run_times": {"this_property": ["r²SCAN+SOC single point with band energies (33 atoms, 24 k-points, with a search for the band edges over many further k-points): 2.8 min on 16 vCPUs (AMD EPYC)."]}}